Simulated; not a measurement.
{"formula": "C16H22CdN4O8", "space_group": "P-1", "property": "Seebeck coefficient against doping and temperature", "of": {"carriers": "electrons"}, "method": {"name": "Boltzmann equation at a constant relaxation time, on HSE06's bands with spin–orbit coupling, as our own script fitted them to its levels and r²SCAN's", "program": "The DFT code and BoltzTraP2 26.3.1", "known_error": "In our only tests with gaps over 1 eV in r²SCAN, on three oxides and TiCoSb, whose gaps reach 2.2 eV, it fell short of all 14 measured coefficients, typically by a third."}, "notes": ["BoltzTraP2 interpolated the bands from 521 k-points that symmetry leaves distinct, and misses further points near the edges by about 2 meV.", "Each mass is that of one parabolic band with as many electrons and the same conductivity or Seebeck coefficient.", "While one sign of carrier conducts, the coefficient depends on how the relaxation time changes with energy, and not on its length. The second set of values has scattering in proportion to the density of states, which in doped crystals missed measurements by more, nearly always falling short, and sometimes had the wrong sign.", "The highest power factor is sought among the dopings of 10¹⁷ to 10²¹ per cm³ that give the coefficient the carriers' own sign, and leave the Fermi level within 0.5 eV of the gap.", "Doping only moves the Fermi level in the static crystal's bands, which is crude at 10²¹ per cm³. Phonon drag and polarons are left out, and whether the crystal can be so doped or so heated isn't calculated.", "The remaining notes are on the crystal's structure and ground state.", "The gap in r²SCAN+rVV10 is typically 20 to 30% too narrow, by our tests."], "caution": "Some of these results are doubtful; see the notes after them.", "structure": {"cell": {"a": 7.261, "b": 8.329, "c": 8.699, "alpha": 94.36, "beta": 112.37, "gamma": 103.57}, "sites": [["N", "2i", 0.0283, 0.5676, 0.4642], ["N", "2i", 0.1414, 0.0174, 0.2908], ["H", "2i", 0.0303, 0.2281, 0.7478], ["H", "2i", 0.1108, 0.5426, 0.2618], ["H", "2i", 0.137, 0.7117, 0.7034], ["H", "2i", 0.1673, 0.7162, 0.0553], ["H", "2i", 0.1777, 0.4513, 0.1347], ["H", "2i", 0.321, 0.8309, 0.9928], ["H", "2i", 0.3247, 0.2623, 0.3501], ["H", "2i", 0.304, 0.5542, 0.9094], ["H", "2i", 0.392, -0.0019, 0.7659], ["H", "2i", 0.4435, 0.4724, 0.8097], ["H", "2i", 0.4992, 0.2601, 0.6589], ["Cd", "1a", 0, 0, 0], ["C", "2i", 0.0878, 0.8769, 0.3463], ["C", "2i", 0.1121, 0.7074, 0.5708], ["C", "2i", 0.1751, 0.8633, 0.5163], ["C", "2i", 0.2858, 0.1515, 0.4025], ["C", "2i", 0.3225, 0.0042, 0.6326], ["C", "2i", 0.3797, 0.15, 0.574], ["C", "2i", 0.3958, 0.2807, 0.0433], ["C", "2i", 0.4575, 0.545, 0.926], ["O", "2i", 0.177, 0.8012, 0.9845], ["O", "2i", 0.1887, 0.5617, 0.1922], ["O", "2i", 0.2184, 0.2732, 0.0431], ["O", "2i", 0.4488, 0.1528, 0.017]], "relaxed_in": "r²SCAN+rVV10", "starting_structure": "a measured one from the Crystallography Open Database"}, "values": {"seebeck_coefficient_microvolt_per_K": null}, "ground_state": {"method": "r²SCAN+rVV10", "program": "dft", "energy_above_hull_meV_per_atom": 173, "magnetic_order": "none"}, "notes_on_the_results": {"notes": ["The fit to HSE06's levels misses by more than our check allows. So the figures are only a guide, and aren't counted as this crystal's values.", "The bands are r²SCAN's, corrected by a fit to HSE06's own levels at 61 k-points. Near the edges the fit misses a point that is left out of it by about 45 meV, on average.", "The bands have a gap of 3.21 eV, against a gap of 2.24 eV in r²SCAN with spin–orbit coupling.", "Within 0.3 eV of their bottom, the conduction bands have minima at the zone-boundary point k = (0, 0.5, 0) (one valley). Here k is in the reciprocal axes of the conventional cell. Near the valence band's top the fit misses one of HSE06's own levels by 110 meV. Valleys with a barrier of under 15 meV between them count as one.", "The values without an axis are for grains of all orientations side by side. In so low a symmetry the axes are the conductivity's principal ones, which are found anew at each doping and temperature. It can conduct under 5% as well along the second and along the third as it does at best, so the coefficient there is of little use.", "The remaining notes are on the crystal's structure and ground state.", "Its volume ends 5% smaller than in the measured structure from which it began. The calculation leaves out thermal and zero-point expansion."]}, "run_times": {"this_property": ["r²SCAN single point, 2 runs (51 atoms): 9 s (24 k-points) and 23 s (96 k-points) on 16 vCPUs (AMD EPYC).", "r²SCAN single point with band energies, 2 runs (51 atoms, 24 k-points): 13 s (bands at 29 k-points) and 27 s (bands at 116 k-points) on 16 vCPUs (AMD EPYC).", "r²SCAN+SOC single point with band energies, 10 runs (51 atoms, 24 k-points): from 24 s (bands at 7 k-points) to 1.7 min (bands at 85 k-points) on 16 vCPUs (Intel Xeon), summing to 11 min.", "Gaussian-process model of a hybrid's correction to the bands, 5 runs: 1 to 4 s each on 4 vCPUs (AMD EPYC), summing to 12 s.", "HSE06+SOC single point with band energies, 8 runs (51 atoms, 12 k-points, light settings): from 1.8 min (bands at 6 k-points) to 2.7 min (bands at 9 k-points) on 32 vCPUs (Intel Xeon), summing to 16 min.", "BoltzTraP2, band interpolation and Boltzmann transport (51 atoms, 9 bands, 521 irreducible k-points): 4 s on 4 vCPUs (AMD EPYC).", "BoltzTraP2, band interpolation and search for valleys (51 atoms, 9 bands, 521 irreducible k-points): 3 s on 4 vCPUs (AMD EPYC).", "Together these used 12 vCPU-hours."]}}